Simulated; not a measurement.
{"formula": "V3Ni4Pt", "space_group": "I4/mmm", "property": "magnetic ground state among collinear orders", "method": {"name": "r²SCAN", "program": "dft", "known_error": "On metals of V to Ni other than oxides and halides in our tests, it told rightly whether a magnet has a net moment or is an antiferromagnet in 82 of 96, made strong magnets' net moments 14% too large on average, and gave moments to 13 of 22 that have no magnetic order. Its competing phases and elements may have used any of our builds. Put on one zero, their energies agreed within 0.13 meV per atom in nine of ten, but about one magnetic run in fifty ended in another state."}, "notes": ["The moments are spins alone, and a site's is that within a sphere whose radius is about 0.4 of its atom's shortest bond.", "A label such as V1 counts that element's sites, in the structure's order.", "The values with spin–orbit coupling rest on a further run, with no atom moved and the spins started along c. All the others leave it out.", "Plain r²SCAN's moments in the antiferromagnetic metals that we tested were about right where the measured ones are large, but 1 to 2 μB too high where those are about 2 μB or less. Plain r²SCAN also gives moments, small or large, to many metals that have no magnetic order."], "caution": "Some of these results are doubtful; see the notes after them.", "values": {"magnetic_order": "antiferromagnetic", "kind_of_order_is_decided_in_this_method": true, "net_moment_μB_per_formula_unit": 0.0, "site_moments_μB": {"V1": [0.92, -0.92], "V2": [0.12, -0.12]}, "with_spin_orbit": {"sizes_of_spin_moments_μB": {"V": {"from": 0.11, "to": 0.88}}}, "without_it_on_the_same_k_points": {"sizes_of_spin_moments_μB": {"V": {"from": 0.12, "to": 0.91}}}, "list_of_orders": [{"order": "the ground state's order (spins opposed in all of the V1–V1 pairs at 3.59 Å)", "energy_meV_per_magnetic_atom": -15.9}, {"order": "spins opposed in all of the V2–V2 pairs at 2.54 Å and none of the V1–V1 pairs at 3.59 Å", "energy_meV_per_magnetic_atom": -0.6}, {"order": "parallel spins (0.6 μB on only 1/3 of the V)", "energy_meV_per_magnetic_atom": 0}]}, "structure": {"cell": {"a": 3.588, "c": 14.881}, "sites": [["V", "2a", 0, 0, 0], ["V", "4e", 0, 0, 0.2535], ["Ni", "8g", 0, 0.5, 0.1273], ["Pt", "2b", 0, 0, 0.5]], "relaxed_in": "r²SCAN", "starting_structure": "a calculated one from the Alexandria database"}, "ground_state": {"method": "r²SCAN", "program": "dft", "energy_above_hull_meV_per_atom": 101}, "notes_on_the_results": {"notes": ["By their coarse meshes of k-points, the list's energies can be several meV off.", "Spins are opposed in all of the V1–V1 pairs at 3.59 Å and in none at 5.07 Å. The spins form alternating (110) layers, 2.5 Å apart.", "This is the lowest state found from six collinear starts. The list's distances and energies, per magnetic atom, are from rougher runs with fewer k-points, on the structure relaxed from parallel spins. With the two compared states relaxed and with the full k-points, this state lies 16.6 meV per magnetic atom below parallel spins. The list leaves out further states, from +13.8 up. The atoms that count as magnetic here are 1/3 of the V."]}}